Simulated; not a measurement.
{"formula": "WSe2", "space_group": "R3m", "property": "spin–orbit splittings at the band edges", "method": {"name": "r²SCAN with spin–orbit coupling", "program": "dft", "known_error": "In our tests on 11 semiconductors with no atom heavier than tellurium, r²SCAN's split-off energies were typically 5% under the measured ones (in Carrier and Wei, arXiv:cond-mat/0403409), while its gaps are usually too narrow, and its spin splittings have had only one test against measurement (Sakano et al., arXiv:1205.3005)."}, "notes": ["The bands, and so the gap, were made self-consistent with spin–orbit coupling, with no atom moved.", "Coordinates of k are in the reciprocal axes of the conventional cell.", "The remaining notes are on the crystal's structure and ground state.", "The gap in r²SCAN+rVV10 is typically 20 to 30% too narrow, by our tests.", "With spin–orbit coupling a gap in r²SCAN+rVV10 is usually too narrow, so it needn't be nearer the real one than the gap without."], "values": {"r²SCAN_gap_without_the_coupling_eV": 1.18, "r²SCAN_gap_with_the_coupling_eV": 1.03, "valence_top_at": "zone-boundary point k = (0, 0, 1.5)", "conduction_bottom_at": "near k = (0.19, 0.19, 0)", "valence_spin_splitting_meV": 0, "valence_spin_splitting_coefficient_α_eV_Å": "under 0.05", "conduction_spin_splitting_meV": 190}, "measured": ["Measured on WSe2 (layer-type, P63/mmc): band gap 1.2 eV.", "Measured on WSe2 (2H, P63/mmc): band gap 1.2 eV.", "Measured on WSe2 (2H): band gap 1.2 eV (bulk)."], "structure": {"cell": {"a": 3.302, "c": 19.743}, "sites": [["W", "3a", 0, 0, 0], ["Se", "3a", 0, 0, 0.2491], ["Se", "3a", 0, 0, 0.4177]], "relaxed_in": "r²SCAN+rVV10", "starting_structure": "a calculated one from the Alexandria database"}, "ground_state": {"method": "r²SCAN+rVV10", "program": "dft", "energy_above_hull_meV_per_atom": 0, "magnetic_order": "none"}, "notes_on_the_results": {"notes": ["Without the coupling, neither edge is a threefold level that lies clear of the other bands, so no split-off energy is given.", "Spins at the valence edge: the band's two branches lie within 1 meV of each other. Near the zone-boundary point k = (0, 0, 1.5) they have no splitting that is linear in k, or one with a coefficient under 0.05 eV Å.", "Spins at the conduction edge: the band's two branches lie 188 meV apart. The edge is a valley away from the k-points at which time reversal makes them meet, so it has no Rashba coefficient."]}, "run_times": {"this_property": ["r²SCAN single point, 2 runs (3 atoms): 2 s (196 k-points) and 5 s (722 k-points) on 4 vCPUs (AMD EPYC).", "r²SCAN single point with band energies, 3 runs (3 atoms, 196 k-points): from 3 s (bands at 15 k-points) to 5 s (bands at 112 k-points) on 4 vCPUs (AMD EPYC), summing to 12 s.", "r²SCAN+SOC single point with band energies (3 atoms, 196 k-points, with a search for the band edges): 33 s on 4 vCPUs (AMD EPYC).", "Together these used 3.5 vCPU-minutes."]}}